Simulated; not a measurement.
{"formula": "MnRh5Ga4", "space_group": "P4/mmm", "property": "Bader charges", "method": {"name": "r²SCAN, with Bader's analysis of the density", "program": "our DFT code", "known_error": "In our tests on over 100 crystals, our DFT code's and VASP's mean charges of an element differed by 0.01 e in the median, and by about 0.3 e at most, in perchlorates, where our DFT code's match a calculation with all the electrons."}, "notes": ["Sites are numbered by element in the order of the structure's list, and are given only where an element's atoms differ by 0.05 e or more.", "A Bader charge is not an oxidation state: in a salt it's usually smaller, and in an alloy it also counts how the atoms share the space.", "Our own script averages the atoms' charges, and gives any maximum of the density on a bond between two like atoms of a non-metal or metalloid to those atoms.", "Electrons between the atoms, as in an electride, count as an atom's unless the density has a maximum there.", "The remaining notes are on the crystal's structure and ground state.", "r²SCAN can give a metal moments that are too large, or that the real one lacks, and can choose the wrong order."], "values": {"mean_charges_e": {"Mn": 0.83, "Rh": -0.7, "Ga": 0.67}, "charges_of_unlike_sites_e": {"Rh1": -0.67, "Rh2": -0.76, "Rh3": -0.66}, "mean_basin_volumes_Å3": {"Mn": 10.5, "Rh": 16.5, "Ga": 10.8}}, "structure": {"cell": {"a": 3.012, "c": 15.033}, "sites": [["Mn", "1a", 0, 0, 0], ["Rh", "1d", 0.5, 0.5, 0.5], ["Rh", "2h", 0.5, 0.5, 0.1057], ["Rh", "2h", 0.5, 0.5, 0.3025], ["Ga", "2g", 0, 0, 0.1981], ["Ga", "2g", 0, 0, 0.3997]], "relaxed_in": "r²SCAN", "starting_structure": "a calculated one from the Alexandria database"}, "ground_state": {"method": "r²SCAN", "program": "our DFT code", "energy_above_hull_meV_per_atom": 30, "magnetic_order": "ferromagnetic"}, "run_times": {"this_property": ["Our DFT code, r²SCAN single point with Bader charges (10 atoms, 648 k-points, spin-polarised): 1.8 min on 4 vCPUs (AMD EPYC)."]}}